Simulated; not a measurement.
{"formula": "Zr4RuBi2", "space_group": "I4/mcm", "property": "electric field gradients and quadrupole couplings", "method": {"name": "r²SCAN", "program": "dft", "known_error": "In our tests on 74 crystals, none a known magnet or with a U, 83 quadrupole couplings lay typically 10% from the measured ones, but small ones can be far off, and in four salts with nearly degenerate d orbitals Fe's Mössbauer splittings were mostly 1.6 to 3 times too large."}, "notes": ["The gradients are for atoms at rest. Vzz is the tensor's principal value of largest size. A coupling is the size of eQVzz/h, for the isotope's tabulated quadrupole moment Q (Stone, IAEA, INDC(NDS)-0833, 2021, and for Bi arXiv:2503.19488). The gradients are calculated with harder PAW data than usual, which can change the gradients at elements other than Bi by about a tenth.", "Spin–orbit coupling is left out, which can move the gradients at and beside Bi. In our tests it moved some heavy elements' by next to nothing, and Bi's in Bi₂Se₃ by over half.", "The gradients are those of the magnetic state, whose order, uneven filling of the orbitals or slight distortion can give a site a gradient or an asymmetry that the structure's symmetry forbids. Where it makes a site's atoms differ, the largest is given. An NQR line leaves out the hyperfine field of that order, which would split it."], "caution": "Some of these results are doubtful; see the notes after them.", "values": {"sites": {"Zr": {"Vzz_1e21_V_per_m2": 4.84, "asymmetry": 0.08, "isotope": "91Zr", "quadrupole_coupling_size_MHz": 20.6, "highest_NQR_line_MHz": 6.18}, "Ru": {"Vzz_1e21_V_per_m2": -2.5, "asymmetry": 0.0, "isotope": "101Ru", "quadrupole_coupling_size_MHz": 27.9, "highest_NQR_line_MHz": 8.36}, "Bi": {"Vzz_1e21_V_per_m2": 25.1, "asymmetry": 0.31, "Vzz_axis": "along c", "isotope": "209Bi", "quadrupole_coupling_size_MHz": 256, "highest_NQR_line_MHz": 42.3}}}, "structure": {"cell": {"a": 11.136, "c": 5.462}, "sites": [["Zr", "16k", 0.0831, 0.2002, 0], ["Ru", "4a", 0, 0, 0.25], ["Bi", "8h", 0.1412, 0.6412, 0]], "relaxed_in": "r²SCAN", "starting_structure": "a guess, made by putting other elements into a structure that a learned potential had relaxed, and scaling its cell"}, "ground_state": {"method": "r²SCAN", "program": "dft", "energy_above_hull_meV_per_atom": 49, "magnetic_order": "ferromagnetic", "kind_of_order_is_decided_in_this_method": false}, "notes_on_the_results": {"notes": ["By Löwdin's projections, Bi's p orbital along the axis of Vzz holds 1.23 electrons, and the two across it 1.26 each on average. These counts move charge from anions to cations, so they compare only between sites with like neighbours, and to about 0.03 electron. In our tests an imbalance of under 0.2 electron followed the gradient poorly.", "At Zr and Ru, a coarser mesh of k-points may change the gradient by up to a quarter, or by 0.04 × 10²¹ V/m² where it is small.", "The remaining notes are on the crystal's structure and ground state.", "The magnetic order is undecided, since the lowest states are too close to rank with confidence. DFT often gives a metal weak moments that the real one lacks, so this one's may not be real."]}, "run_times": {"this_property": ["r²SCAN single point with electric field gradients, 2 runs (14 atoms, spin-polarised, 800 eV cutoff): 51 s (320 k-points) and 3.8 min (648 k-points) on 16 vCPUs.", "r²SCAN single point (14 atoms, 320 k-points, spin-polarised): 32 s on 16 vCPUs (AMD EPYC).", "Together these used 83 vCPU-minutes."]}}